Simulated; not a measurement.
{"formula": "Ba2SrUO6", "space_group": "P2_1/c", "property": "Seebeck coefficient against doping and temperature", "of": {"carriers": "electrons"}, "method": {"name": "Boltzmann equation at a constant relaxation time, on HSE06's bands with spin–orbit coupling, as our own script fitted them to its levels and r²SCAN's", "program": "The DFT code and BoltzTraP2 26.3.1", "known_error": "In our only tests with gaps over 1 eV in r²SCAN, on three oxides and TiCoSb, whose gaps reach 2.2 eV, it fell short of all 14 measured coefficients, typically by a third. Our checks add no k-points between the lines that a note describes, so a value can occasionally be off by several times what they show, above all where many bands cross near an edge, as in a supercell."}, "notes": ["Each mass is that of one parabolic band with as many electrons and the same conductivity or Seebeck coefficient.", "The values without an axis are for grains of all orientations side by side. In so low a symmetry the axes are the conductivity's principal ones, which are found anew at each doping and temperature.", "While one sign of carrier conducts, the coefficient depends on how the relaxation time changes with energy, and not on its length. The second set of values has scattering in proportion to the density of states, which in doped crystals missed measurements by more, nearly always falling short, and sometimes had the wrong sign.", "Doping only moves the Fermi level in the static crystal's bands, which is crude at 10²¹ per cm³. Phonon drag and polarons are left out, and whether the crystal can be so doped or so heated isn't calculated.", "The remaining notes are on the crystal's structure and ground state.", "Where empty 5f levels set the gap, that in r²SCAN can be far narrower than a hybrid functional's, and we haven't tested it against measurement.", "With spin–orbit coupling a gap in r²SCAN is usually too narrow, so it needn't be nearer the real one than the gap without."], "caution": "Some of these results are doubtful; see the notes after them.", "values": {"net_doping_per_cm3": [1e+18, 1e+19, 1e+20, 1e+21], "seebeck_coefficient_microvolt_per_K": {"300 K": [-788, -590, -391, -189], "600 K": [-803, -604, -405, -201], "900 K": [-807, -608, -409, -204]}, "seebeck_coefficient_with_scattering_by_density_of_states_microvolt_per_K": {"300 K": [-764, -565, -367, -168], "600 K": [-796, -598, -399, -195], "900 K": [-805, -607, -408, -204]}, "seebeck_coefficient_by_axis_microvolt_per_K": {"best conducting": {"300 K": [-784, -586, -387, -184], "600 K": [-799, -601, -402, -197], "900 K": [-804, -605, -406, -201]}, "second": {"300 K": [-788, -590, -391, -190], "600 K": [-804, -605, -406, -202], "900 K": [-811, -612, -413, -208]}, "third": {"300 K": [-797, -599, -400, -199], "600 K": [-808, -609, -410, -206], "900 K": [-808, -610, -411, -206]}}, "conductivity_over_relaxation_time_1e18_per_ohm_m_s": {"300 K": [0.00021, 0.0021, 0.021, 0.18], "600 K": [0.0001, 0.001, 0.01, 0.094], "900 K": [6.9e-05, 0.00069, 0.0069, 0.063]}, "conductivity_over_relaxation_time_by_axis_1e18_per_ohm_m_s": {"best conducting": {"300 K": [0.00033, 0.0033, 0.032, 0.28], "600 K": [0.00016, 0.0016, 0.015, 0.14], "900 K": [0.0001, 0.001, 0.01, 0.093]}, "second": {"300 K": [0.00016, 0.0016, 0.015, 0.14], "600 K": [7.8e-05, 0.00078, 0.0077, 0.071], "900 K": [5.3e-05, 0.00052, 0.0052, 0.048]}, "third": {"300 K": [0.00015, 0.0015, 0.015, 0.13], "600 K": [7.7e-05, 0.00077, 0.0076, 0.07], "900 K": [5.2e-05, 0.00052, 0.0052, 0.048]}}, "fermi_level_above_the_conduction_band_bottom_eV": {"300 K": [-0.21, -0.15, -0.09, -0.03], "600 K": [-0.45, -0.33, -0.21, -0.08], "900 K": [-0.69, -0.51, -0.33, -0.15]}, "conductivity_mass_in_electron_masses": {"300 K": [130, 130, 140, 150], "600 K": [270, 270, 270, 300], "900 K": [410, 410, 410, 450]}, "seebeck_mass_in_electron_masses": {"300 K": [9.8, 9.8, 9.7, 8.8], "600 K": [5.5, 5.5, 5.4, 4.8], "900 K": [3.8, 3.8, 3.7, 3.3]}, "highest_power_factor_over_relaxation_time_1e10_W_per_m_K2_s": {"300 K": 0.66, "600 K": 0.38, "900 K": 0.26}, "doping_at_that_power_factor_per_cm3": {"300 K": 9e+20, "600 K": 1e+21, "900 K": 1e+21}, "seebeck_coefficient_at_that_power_factor_microvolt_per_K": {"300 K": -203, "600 K": -204, "900 K": -204}, "gap_of_these_bands_eV": 3.82}, "structure": {"cell": {"a": 6.254, "b": 6.301, "c": 10.81, "beta": 125.09}, "sites": [["Ba", "4e", 0.2578, 0.0336, 0.7491], ["Sr", "2a", 0, 0, 0], ["U", "2d", 0.5, 0, 0.5], ["O", "4e", 0.1845, 0.0302, 0.2732], ["O", "4e", 0.2782, 0.6914, 0.043], ["O", "4e", 0.3634, 0.2343, 0.0524]], "relaxed_in": "r²SCAN", "starting_structure": "a calculated one from the Materials Project"}, "ground_state": {"method": "r²SCAN", "program": "dft", "energy_above_hull_meV_per_atom": 0, "magnetic_order": "none"}, "notes_on_the_results": {"notes": ["Those differ slightly, which adds to the error of any difference between the runs, and can by itself fail a check.", "The electrons are so heavy that they may hop rather than move in bands, which the calculation assumes.", "The bands are r²SCAN's, corrected by a fit to HSE06's own levels at 36 k-points. Near the edges the fit misses a point that is left out of it by about 2 meV, on average.", "The bands have a gap of 3.82 eV, against a gap of 2.18 eV in r²SCAN with spin–orbit coupling. HSE06 places f bands only roughly, so these results would be unreliable if the narrow f bands of U lay near a band edge, which this calculation doesn't tell.", "Within 0.3 eV of their bottom, the conduction bands have minima at the zone-boundary point k = (0.5, 0, 0) (one valley) and at the zone-boundary point k = (0.5, 0.5, 0) (one valley, 0.03 eV higher). Here k is in the reciprocal axes of the conventional cell. Valleys with a barrier of under 15 meV between them count as one. Where two bands cross, the interpolation can make the crossing look like a valley.", "The electrons are so heavy that their band is probably the f band of U, so these values are unreliable.", "The sums count the calculated bands' states within 1.2 eV of the band edges, with BoltzTraP2's limit on the Fermi function's argument (fd._FD_XMAX) set to 60. For the second set, our script finds the mean squared velocity at each energy in bins of 0.005 meV, on up to eight randomly shifted k-meshes.", "BoltzTraP2 interpolated the bands from 250 k-points that symmetry leaves distinct, and misses further points near the edges by about 1 meV. The crystal's lattice planes lie up to 8.8 Å apart, so each k-point near a band edge was put on a line of 16 across the zone, at right angles to those planes. As a check, the sums were repeated with lines of half as many, and with a Fourier series that is smoother from one line to the next, each time with other random shifts. That changes the given tables of Seebeck coefficients and conductivities by 2% or less, with a coefficient's size taken as at least 86 μV/K and at most 500.", "The highest power factor is sought among the dopings of 10¹⁷ to 10²¹ per cm³ that give the coefficient the carriers' own sign, and leave the Fermi level within 0.5 eV of the gap. At 900 K it is still rising at one of those limits."]}, "run_times": {"this_property": ["r²SCAN+SOC single point with band energies, 4 runs (20 atoms, 36 k-points): from 18 s (bands at 6 k-points) to 59 s (bands at 66 k-points) on 16 vCPUs (AMD EPYC), summing to 2.3 min.", "Gaussian-process model of a hybrid's correction to the bands, 3 runs: 1 to 2 s each on 4 vCPUs (AMD EPYC), summing to 5 s.", "HSE06+SOC single point with band energies, 3 runs (20 atoms, 12 k-points, light settings): from 14 min (bands at 9 k-points) to 18 min (bands at 12 k-points) on 32 vCPUs (AMD EPYC), summing to 46 min.", "r²SCAN+SOC single point with band energies, 2 runs (20 atoms, 36 k-points, bands at 91 k-points): 3.9 to 14 min each on 16 vCPUs (Intel Xeon).", "BoltzTraP2, band interpolation and Boltzmann transport, 3 runs (20 atoms, 20 bands): from 25 s (130 irreducible k-points) to 26 s (250 irreducible k-points) on 4 vCPUs (Intel Xeon), summing to 77 s.", "BoltzTraP2, band interpolation and search for valleys (20 atoms, 20 bands, 74 irreducible k-points): 3 s on 4 vCPUs (Intel Xeon).", "Together these used 30 vCPU-hours."]}}